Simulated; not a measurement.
{"formula": "Nb4GaC2", "space_group": "R-3m", "property": "Bader charges", "method": {"name": "r²SCAN, with Bader's analysis of the density", "program": "our DFT code", "known_error": "In our tests on over 100 crystals, our DFT code's and VASP's mean charges of an element differed by 0.01 e in the median, and by about 0.3 e at most, in perchlorates, where our DFT code's match a calculation with all the electrons."}, "notes": ["Sites are numbered by element in the order of the structure's list, and are given only where an element's atoms differ by 0.05 e or more.", "A Bader charge is not an oxidation state: in a salt it's usually smaller, and in an alloy it also counts how the atoms share the space.", "Our own script averages the atoms' charges, and gives any maximum of the density on a bond between two like atoms of a non-metal or metalloid to those atoms.", "Electrons between the atoms, as in an electride, count as an atom's unless the density has a maximum there."], "structure": {"cell": {"a": 3.139, "c": 35.344}, "sites": [["Nb", "6c", 0, 0, 0.1311], ["Nb", "6c", 0, 0, 0.2715], ["Ga", "3a", 0, 0, 0], ["C", "6c", 0, 0, 0.4301]], "relaxed_in": "r²SCAN", "starting_structure": "a calculated one from the Alexandria database"}, "values": {"mean_charges_e": {"Nb": 1.12, "Ga": -0.73, "C": -1.87}, "charges_of_unlike_sites_e": {"Nb1": 0.95, "Nb2": 1.28}, "mean_basin_volumes_Å3": {"Nb": 14.6, "Ga": 19.8, "C": 11.2}}, "ground_state": {"method": "r²SCAN", "program": "our DFT code", "energy_above_hull_meV_per_atom": 71, "magnetic_order": "none"}, "run_times": {"this_property": ["Our DFT code, r²SCAN single point with Bader charges (7 atoms, 1,024 k-points): 10 s on 4 vCPUs (AMD EPYC)."]}}